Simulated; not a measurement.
{"formula": "Ga2O3", "space_group": "R-3c", "property": "dielectric response", "method": {"name": "r²SCAN perturbation theory, at 0 K", "program": "dft", "known_error": "In our tests against measurements, in r²SCAN, electronic permittivities of main-group and closed-shell compounds were typically 4% too high (65 crystals), and static ones under 20 were 4% off (85, mostly measured at room temperature)."}, "notes": ["The indices and the reflectance, at normal incidence, hold well below the gap and above the vibrations, and the polarisability is by Clausius and Mossotti's relation. A single permittivity is a mean over directions, and the single index and the reflectance follow from the mean electronic permittivity. The principal indices are listed lowest first, and the birefringence is their spread.", "Tensors have x along a and y in the plane of a and b, and a Born tensor is that of the atom at its site's listed position, with a row for each direction of the field.", "The listed frequencies are harmonic, at Γ and transverse, with each degenerate set given once. Stability away from Γ wasn't calculated.", "The remaining notes are on the crystal's structure and ground state.", "The measured crystal that matches it was made under high pressure, and may be only metastable at normal pressure.", "A real form can lie above another if it is made at high pressure or temperature. DFT can also misrank two forms, as r²SCAN puts rutile above anatase, and hcp Co above bcc.", "The gap in r²SCAN is typically 20 to 30% too narrow, by our tests."], "caution": "The crystal's structure or ground state is in some doubt; see the notes after the results.", "structure": {"cell": {"a": 4.984, "c": 13.443}, "sites": [["Ga", "12c", 0, 0, 0.1446], ["O", "18e", 0.3036, 0, 0.25]], "relaxed_in": "r²SCAN", "starting_structure": "a measured one from the Crystallography Open Database"}, "values": {"static_permittivity": 14.1, "electronic_permittivity": 4.01, "ionic_permittivity": 10.1, "refractive_index": 2.0, "principal_refractive_indices": [1.982, 2.011, 2.011], "birefringence": 0.029, "reflectance_below_the_gap": 0.111, "electronic_polarisability_Å3_per_formula_unit": 5.76, "static_permittivity_tensor": [[12.2, 0, 0], [0, 12.2, 0], [0, 0, 18.0]], "electronic_permittivity_tensor": [[4.04, 0, 0], [0, 4.04, 0], [0, 0, 3.93]], "born_charges_e": [{"site": "Ga", "mean": 3.29, "tensor": [[3.3, 0.05, 0], [-0.05, 3.3, 0], [0, 0, 3.25]]}, {"site": "O", "mean": -2.19, "tensor": [[-2.31, 0, 0], [0, -2.09, 0.37], [0, 0.52, -2.17]]}], "infrared_active_frequencies_cm-1": [223, 272, 333, 468, 540, 564], "permittivity_that_each_adds": [0.0, 4.34, 3.33, 2.09, 0.34, 0.05], "other_optical_frequencies_cm-1": [158, 217, 239, 286, 328, 338, 429, 477, 567, 622, 681, 700], "highest_polar_longitudinal_frequency_cm-1": 704}, "measured": ["The measured static permittivity is 18.01, along c, at room temperature, by infrared ellipsometry, on a film (Stokey et al., arXiv:2108.12058, 2021).", "The measured static permittivity is 12.14, in the basal plane, at room temperature, by infrared ellipsometry, on a film (Stokey et al., arXiv:2108.12058, 2021).", "The measured electronic permittivity is 3.76, along c, at room temperature, by spectroscopic ellipsometry, on a film (Hilfiker et al., arXiv:2101.06595, 2021).", "The measured electronic permittivity is 3.86, in the basal plane, at room temperature, by spectroscopic ellipsometry, on a film (Hilfiker et al., arXiv:2101.06595, 2021).", "The measured refractive index is 1.938, for light polarised along c, in the long-wavelength limit, at room temperature, by spectroscopic ellipsometry, on a film (Hilfiker et al., Applied Physics Letters, 2021).", "The measured refractive index is 1.965, for light polarised in the basal plane, in the long-wavelength limit, at room temperature, by spectroscopic ellipsometry, on a film (Hilfiker et al., Applied Physics Letters, 2021).", "A static permittivity can change greatly with temperature where a phonon is soft.", "An index that is measured with visible or near-infrared light lies above its long-wavelength limit, and the more so the nearer the light is to the gap.", "Measured: electronic permittivity 3.69 (α, corundum).", "Measured on Ga2O3 (corundum, R-3c): highest zone-centre phonon 686.7 cm⁻¹ (film, Raman scattering).", "Measured on Ga2O3 (R-3c): refractive index 2.01 (film, 269 nm, at 633 nm, spectroscopic ellipsometry).", "Measured on Ga2O3 (alpha, corundum, R-3c): static permittivity 18.01 (film, along c, 300 K, infrared ellipsometry with LST relation).", "Measured on Ga2O3 (alpha, corundum, R-3c): static permittivity 12.14 (film, in the basal plane, 300 K, infrared ellipsometry with LST relation)."], "ground_state": {"method": "r²SCAN", "program": "dft", "energy_above_hull_meV_per_atom": 18, "magnetic_order": "none"}, "notes_on_the_results": {"notes": ["Of the 10.1 that the ions add to the mean permittivity, 4.34 comes from the vibration at 272 cm⁻¹ (kinetic energy 77% O and 23% Ga), 3.33 from that at 333 cm⁻¹ (84% O and 16% Ga) and 2.09 from that at 468 cm⁻¹ (88% O and 12% Ga). The polar vibrations' mean frequency, weighted by what each adds and taken over inverse squares, is 319 cm⁻¹.", "The lowest optical vibration's kinetic energy is 99% Ga, and the highest one's 100% O.", "The structure's symmetry forbids piezoelectricity.", "The remaining notes are on the crystal's structure and ground state.", "The crystal lies 18 meV per atom above another structure of this formula, a measured one (COD 2004987) in space group C2/m."]}, "run_times": {"this_property": ["r²SCAN DFPT Γ-point phonons, permittivity and Born charges with their ground state (10 atoms, 98 k-points, 128-point k-mesh for the field's response in a reduced basis): 3.2 min on 4 vCPUs (AMD EPYC 9R45)."]}}